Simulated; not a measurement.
{"formula": "Cu2ZnSiS4", "space_group": "Pmn2_1", "property": "band gap", "method": {"name": "HSE06, without phonons or spin–orbit coupling, but for the values that name the coupling", "program": "dft", "known_error": "In our tests on 80 compounds of Cu or Ag, HSE06 missed the measured gap by 0.35 eV on average, and was usually too narrow."}, "structure": {"cell": {"a": 7.311, "b": 6.411, "c": 6.116}, "sites": [["Cu", "4b", 0.248, 0.1718, 0], ["Zn", "2a", 0, 0.3482, 0.4907], ["Si", "2a", 0, 0.6703, 0.9897], ["S", "2a", 0, 0.3554, 0.8739], ["S", "2a", 0, 0.6803, 0.3405], ["S", "4b", 0.2371, 0.8341, 0.8712]], "relaxed_in": "r²SCAN", "starting_structure": "a measured one from the Crystallography Open Database"}, "values": {"band_gap_eV": 2.67, "gap_type": "direct", "valence_top_at": "Γ", "conduction_bottom_at": "Γ", "least_direct_gap_eV": 2.67, "band_gap_with_spin_orbit_eV": 2.67}, "measured": ["The measured band gap is 2.97 eV, an indirect gap, at room temperature, by optical absorption and surface photovoltage, on a single crystal, taken here to be of the form with space group Pmn2_1 (Levcenco et al., Journal of Applied Physics, 2010).", "The measured least direct gap is about 3.32 eV, the energy of the exciton, at room temperature, by piezoreflectance and surface photovoltage, on a single crystal (Levcenco et al., Journal of Applied Physics, 2010).", "A measured gap includes the effects of vibrations and of spin–orbit coupling, which usually narrow it, and an optical one is lower again by the exciton's binding. Where the gap is indirect, a value that isn't said to be direct or indirect may be the lowest direct gap.", "Measured: band gap 2.99 eV (wurtz-stannite, indirect, E perpendicular to c, extrapolated to 0 K).", "Measured: band gap 3.04 eV (orthorhombic, wurtzite-derived).", "Measured: band gap 2.94 eV (orthorhombic, wurtzite-derived).", "Measured: smallest direct gap 3.39 eV (wurtz-stannite, single crystal, E perpendicular to c, extrapolated to 0 K, piezoreflectance).", "Measured: smallest direct gap 3.32 eV (wurtz-stannite, 300 K)."], "ground_state": {"method": "r²SCAN", "program": "dft", "energy_above_hull_meV_per_atom": 0, "band_gap_eV": 1.79, "magnetic_order": "none"}, "notes_on_the_results": {"notes": ["Spin–orbit coupling doesn't change the gap in r²SCAN on this structure, and so is taken not to change HSE06's."]}, "run_times": {"this_property": ["HSE06 single point with band energies (16 atoms, 36 k-points, bands at 1 k-point): 68 s on 16 vCPUs (AMD EPYC).", "r²SCAN+SOC single point with band energies (16 atoms, 36 k-points, with a search for the band edges): 9.2 min on 16 vCPUs (Intel Xeon).", "Together these used 2.8 vCPU-hours.", "Of these, the runs added for a study of the band edges with spin–orbit coupling used 2.4 vCPU-hours."]}}